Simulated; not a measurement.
{"title": "On fluorinated monoclinic ZrO₂(-111), with 18.0 F per nm², one Zr atom takes 4 SCH₃ in exchange for the surface's halide", "sort": "ligand exchange", "process": "A model of a step in thermal atomic layer etching. Materials and reagents are varied systematically, so this pair needn't be a known or workable etch.", "surface": "fluorinated monoclinic ZrO₂(-111), with 18.0 F per nm². The reacting atom is one of the top Zr atoms, chosen for its bonds to F. As prepared it has 5 F and 3 O as neighbours, of which 1 F is terminal. But the starting surface here is a rebuilt form that a search found, 0.85 eV below the prepared one in r²SCAN+rVV10, in which the Zr atom has already come out onto the surface, 6.4 Å from its site, and has 6 F as neighbours. An O and an F have also traded sites 8 Å from that atom, which gives 0.2 eV of that gain.", "notation": "Each energy is that of its equation's right side less the left, so it's negative where energy is released. What isn't in square brackets is a gas.", "series": [{"series": "On fluorides and fluorinated surfaces, a metal atom takes 4 SCH₃ in exchange for the surface's halide", "what_changes": "the surface", "here": "fluorinated monoclinic ZrO₂(-111), with 18.0 F per nm²"}, {"series": "On fluorinated monoclinic ZrO₂(-111), with 18.0 F per nm², one Zr atom takes 4 of an anionic ligand in exchange for the surface's halide", "what_changes": "the ligand", "here": "SCH₃"}, {"series": "On fluorinated monoclinic ZrO₂(-111), with 18.0 F per nm², one Zr atom takes one SCH₃ after another", "what_changes": "their number", "here": 4}, {"series": "On fluorides and fluorinated surfaces, a metal atom takes as many SCH₃ as its valence", "what_changes": "the surface", "here": "fluorinated monoclinic ZrO₂(-111), with 18.0 F per nm²"}], "method": {"slab": "The slab was cut from the bulk crystal, with 3 trilayers, of which the lowest is held. Some of the top layer's O were each exchanged for two F, at places that were sought with the learned potential PET-MAD and ranked in r²SCAN+rVV10. That layer is an oxyfluoride, with about a quarter of the F below the surface. Its back has the same ending, which is held too. For this record DFT relaxed all but the 48 held atoms of the slab's 132 (Zr₃₆O₄₈F₄₈), in a periodic cell of 11.97 by 12.18 Å at 114° (1.33 nm²) that is 30 Å high.", "dft": "Plane-wave PAW DFT in our DFT code, with a cutoff of 570 eV (around which the plane waves fade out), the Γ point alone, Gaussian smearing of 0.02 eV and a dipole correction. Each gas is one molecule in a box, at the same cutoff. Structures were converged on r²SCAN+rVV10's own forces, to 0.03 eV/Å unless a doubt says otherwise, by our optimiser, in which a learned potential only chooses the next point. Each energy is then a single point with a search for lower electronic states, magnetic ones included. The values in HSE06-D3(BJ), rev-vdW-DF2, RPBE and ωB97M-V are such single points on r²SCAN+rVV10's structures, and not those methods' own minima or saddles. RPBE has no dispersion term, so can put a state that dispersion binds, as it does a large adsorbed molecule, far too high.", "search": "Each changed surface was searched with the potential PET-MAD-S 1.6, learned from r²SCAN without spin, with D3(BJ) added, in 432 to 768 relaxations from random starts, short hot dynamics, ligands placed anew and hops of anions. Only forms in which every ligand is whole and bonded to the reacting atom, and no other metal atom has moved by over 1.6 Å, were counted. Those counts include a deeper search, from new starts and with more moves of anions, for the starting surface, the surface with 3 SCH₃ on its Zr atom and 3 F fewer, the surface with 4 SCH₃ on its Zr atom and 4 F fewer and the surface without its Zr atom and 4 F. The prepared surface stays the start unless DFT puts another form over 0.1 eV lower. A further search began from a form of the state before that DFT had relaxed. The vacancy was also searched without the limit on moves, which found nothing over 0.1 eV below the given form. More starts were then made from these states' forms and their relatives' (with other ligands, or more or fewer, on this slab or a like one), and most were first relaxed and ranked with a second learned potential. Such a start led DFT to the given form of [the starting surface] and [the surface without its Zr atom and 4 F]. This record's counts and times leave out that ranking, and the starts that weren't kept. Molecules' shapes and spins were searched with the learned potential OrbMol-v2. DFT relaxed the lowest one or few of each, and its own lowest is given. A lower form may exist."}, "known_errors": ["This sort missed our check against the temperatures at which chlorosilanes and TiCl₄ begin to etch fluoride powders, which tests only an order. Over 17 cases, the energy of an atom's whole removal from one flat face in r²SCAN+rVV10 put 28 of 38 like pairs (74%) in the measured order, where the mark was 75% and chance gives 50%. Those cases rest on seven slabs, and no other ligand or sort of surface was tested.", "A search with twice the effort and another seed led DFT to a form of one of the changed surfaces over 0.1 eV lower in 11 of 46 repeated cases (by up to 1.33 eV). Those repeats were made without any deeper search. On halides, slabs with 1.5 to 2.1 times the atoms changed 12 cases' energies by 0.076 eV on average (2.1% of their mean size), and by at most 0.22. VASP, on the same structures and where it found the same total moments, changed 26 cases' energies by 0.035 eV on average (1.3% of their mean size), and by at most 0.18. A finer k-mesh changed 24 cases' energies by 0.007 eV on average (0.2% of their mean size), and by at most 0.08.", "With two or more ligands on the atom, one search alone can miss a far lower form. ", "Molecules and crystals passed our check of the changes between like cases, against measured or tabulated enthalpies, which include the vibrations that these energies lack. r²SCAN+rVV10's mean errors, with their shares of the enthalpies' mean size, were 0.17 eV (5%) for 19 sublimations of halides, 0.10 eV (9%) for 13 gaseous dimers and adducts, 0.31 eV (33%) for 9 gas reactions that each exchange two to four F for Cl (half of it from InF₃ alone) and 0.33 eV (35%) for 4 reactions that form gaseous acetylacetonates. In the first two groups its values mostly lie above the enthalpies. On r²SCAN+rVV10's structures the four shares were 4, 8, 50 and 52% in HSE06-D3(BJ); 11, 10, 39 and 46% in rev-vdW-DF2; 43, 42, 41 and 53% in RPBE; 4, 5, 35 and 24% in ωB97M-V.", "Energies are electronic ones, extrapolated to no smearing, with no zero-point, thermal or entropy terms and no spin–orbit coupling. They hold for this slab and coverage, and the slab's size wasn't varied for this case.", "These are differences between minima. No barrier was calculated, nor any decomposition of the ligands, and each gas is the one written molecule, though some would condense or form larger ones."], "doubts": ["Some of these results are doubtful; see the notes after them."], "values": [{"quantity": "energy to take up the last ligand from its acid", "definition": "[the surface with 3 SCH₃ on its Zr atom and 3 F fewer] + CH₃SH → [the surface with 4 SCH₃ on its Zr atom and 4 F fewer] + HF", "eV": {"r²SCAN+rVV10": 0.76, "HSE06-D3(BJ)": 0.59, "rev-vdW-DF2": 0.74, "RPBE": 1.06, "ωB97M-V": 0.8}, "agreement": "The 4 methods with dispersion agree on the sign, and span 0.21 eV, or 28% of r²SCAN+rVV10's value. RPBE, without dispersion, has the same sign as r²SCAN+rVV10."}, {"quantity": "energy for the atom to leave with its ligands", "definition": "[the surface with 4 SCH₃ on its Zr atom and 4 F fewer] → [the surface without its Zr atom and 4 F] + Zr(SCH₃)₄", "eV": {"r²SCAN+rVV10": 3.63, "HSE06-D3(BJ)": 3.91, "rev-vdW-DF2": 3.02, "RPBE": 0.08, "ωB97M-V": 3.83}, "agreement": "The 4 methods with dispersion agree on the sign, and span 0.89 eV, or 25% of r²SCAN+rVV10's value. RPBE, without dispersion, has the same sign as r²SCAN+rVV10."}, {"quantity": "energy for the atom to leave as its plain halide", "definition": "[the starting surface] → [the surface without its Zr atom and 4 F] + ZrF₄", "eV": {"r²SCAN+rVV10": 2.66, "HSE06-D3(BJ)": 2.46, "rev-vdW-DF2": 2.09, "RPBE": 0.89, "ωB97M-V": 2.71}, "agreement": "The 4 methods with dispersion agree on the sign, and span 0.62 eV, or 23% of r²SCAN+rVV10's value. RPBE, without dispersion, has the same sign as r²SCAN+rVV10."}, {"quantity": "energy of the whole removal from this site", "definition": "[the starting surface] + 4 CH₃SH → [the surface without its Zr atom and 4 F] + Zr(SCH₃)₄ + 4 HF", "eV": {"r²SCAN+rVV10": 6.23, "HSE06-D3(BJ)": 5.7, "rev-vdW-DF2": 5.66, "RPBE": 4.9, "ωB97M-V": 6.49}, "agreement": "The 4 methods with dispersion agree on the sign, and span 0.83 eV, or 13% of r²SCAN+rVV10's value. RPBE, without dispersion, has the same sign as r²SCAN+rVV10."}], "notes": ["In the search for the surface with 3 SCH₃ on its Zr atom and 3 F fewer, the learned potential met a form 0.23 eV below its own lowest, in which a ligand broke up or bonded to another atom than a metal's, and which DFT didn't calculate. That form was passed over, so the state may be metastable.", "With 3 SCH₃, 1 of the surface's own O has changed site. That state's energy includes this, on which the methods can differ much.", "With 3 SCH₃, the Zr atom has moved 6.5 Å from its place in the rebuilt surface.", "In the search for the surface with 4 SCH₃ on its Zr atom and 4 F fewer, the learned potential met a form 0.24 eV below its own lowest, in which a ligand broke up or bonded to another atom than a metal's, and which DFT didn't calculate. That form was passed over, so the state may be metastable.", "With 4 SCH₃, 1 of the surface's own O has changed site. That state's energy includes this, on which the methods can differ much.", "With 4 SCH₃, the Zr atom has moved 6.5 Å from its place in the rebuilt surface."], "states": {"about": "All of these are r²SCAN+rVV10's, unless a key names another method. An atom's number is its place in the cell, and a bonded neighbour is any atom within about 1.3 times the sum of the covalent radii. A slab's gap and edges are those of the whole thin slab at its k-points, surface states and underside included, so they aren't the material's own. Where a molecule has no bound empty level, its LUMO is a state of its box. The dipole is the whole cell's, and is positive where its positive end is on top. Numbers differ from state to state. Positions are those of the reacting atom, its ligands and their bonded neighbours, or of the atoms around a vacancy, with the vacuum along +z.", "each": [{"state": "the starting surface", "formula": "Zr₃₆O₄₈F₄₈", "other_starts_relaxed_by_dft_lie_higher_by_eV": [0.19, 0.33, 0.33, 0.37, 0.37, 0.43, 0.43, 0.85], "bonded_neighbours_Å": {"Zr112": "F128 1.89, F131 1.89, F95 1.90, F124 2.22, F130 2.22, F127 2.24"}, "bonds_that_tie_it_to_the_surface_Å": {"Zr112": [2.22, 2.22, 2.24]}, "bader_charges_e": {"Zr112": 2.82}, "gap_eV": {"r²SCAN+rVV10": 4.6, "HSE06-D3(BJ)": 5.74}, "band_edges_from_the_vacuum_eV": {"r²SCAN+rVV10": {"highest_filled": -9.79, "lowest_empty": -5.18}, "HSE06-D3(BJ)": {"highest_filled": -10.65, "lowest_empty": -4.91}}, "dipole_e_Å": -0.2, "positions_Å": "F95 0.27 -3.77 18.82; Zr112 -0.48 -2.16 18.16; F124 -1.20 -0.70 16.65; F127 0.88 -2.41 16.40; F128 -1.99 -1.82 19.26; F130 -1.85 -3.40 16.92; F131 0.73 -0.84 18.77"}, {"state": "the surface with 3 SCH₃ on its Zr atom and 3 F fewer", "formula": "Zr₃₆C₃H₉S₃O₄₈F₄₅", "other_starts_relaxed_by_dft_lie_higher_by_eV": [0.05, 0.19, 0.19, 0.21, 1.36, 1.41, 1.64, 1.65], "bonded_neighbours_Å": {"Zr111": "F100 1.89, F129 2.22, F101 2.25, S135 2.41, S130 2.59, S140 2.65"}, "bonds_that_tie_it_to_the_surface_Å": {"Zr111": [2.22, 2.25]}, "ligands'_bonds_to_metal_atoms_Å": ["SCH₃: S130–Zr111 2.59, S130–Zr113 2.66", "SCH₃: S135–Zr111 2.41", "SCH₃: S140–Zr97 3.10, S140–Zr106 2.71, S140–Zr111 2.65"], "rise_from_its_starting_place_Å": -0.16, "bader_charges_e": {"Zr111": 2.45, "S130": -0.57, "S135": -0.53, "S140": -0.6, "sum over the ligands": -1.33}, "gap_eV": {"r²SCAN+rVV10": 2.29, "HSE06-D3(BJ)": 3.04}, "dipole_e_Å": 0.33}, {"state": "the surface with 4 SCH₃ on its Zr atom and 4 F fewer", "formula": "Zr₃₆C₄H₁₂S₄O₄₈F₄₄", "other_starts_relaxed_by_dft_lie_higher_by_eV": [0.0, 0.09, 0.18, 1.6, 1.65, 1.66, 1.66], "bonded_neighbours_Å": {"Zr111": "F95 2.25, F101 2.25, S139 2.41, S129 2.41, S144 2.60, S134 2.65"}, "bonds_that_tie_it_to_the_surface_Å": {"Zr111": [2.25, 2.25]}, "ligands'_bonds_to_metal_atoms_Å": ["SCH₃: S129–Zr111 2.41", "SCH₃: S134–Zr98 3.06, S134–Zr106 2.69, S134–Zr111 2.65", "SCH₃: S139–Zr111 2.41", "SCH₃: S144–Zr111 2.60, S144–Zr113 2.66"], "rise_from_its_starting_place_Å": -0.18, "bader_charges_e": {"Zr111": 2.28, "S129": -0.53, "S134": -0.6, "S139": -0.53, "S144": -0.59, "sum over the ligands": -1.8}, "gap_eV": {"r²SCAN+rVV10": 2.25, "HSE06-D3(BJ)": 2.99}, "band_edges_from_the_vacuum_eV": {"r²SCAN+rVV10": {"highest_filled": -6.64, "lowest_empty": -4.39}, "HSE06-D3(BJ)": {"highest_filled": -7.12, "lowest_empty": -4.13}}, "dipole_e_Å": 0.35, "positions_Å": "F95 -4.42 0.86 16.35; Zr98 -4.23 5.50 14.28; F101 -6.83 3.20 16.66; Zr106 -4.41 2.04 14.60; Zr111 -5.51 1.94 17.98; Zr113 -7.67 -0.15 15.07; S129 -6.17 3.44 19.76; C130 -6.70 5.02 19.01; H131 -6.87 5.73 19.82; H132 -7.62 4.89 18.45; H133 -5.92 5.41 18.36; S134 -3.93 3.64 16.71; C135 -2.24 3.27 17.28; H136 -1.53 3.64 16.54; H137 -2.11 3.79 18.23; H138 -2.12 2.20 17.43; S139 -4.10 0.82 19.57; C140 -3.83 -0.84 18.84; H141 -2.89 -0.84 18.30; H142 -4.64 -1.13 18.18; H143 -3.78 -1.55 19.67; S144 -7.37 0.14 17.69; C145 -8.83 0.93 18.45; H146 -9.66 0.22 18.37; H147 -8.59 1.13 19.49; H148 -9.08 1.85 17.93"}, {"state": "CH₃SH", "formula": "CH₄S", "bonded_neighbours_Å": {"H1": "S2 1.34"}, "bader_charges_e": {"H1": -0.06, "S2": 0.02}}, {"state": "HF", "formula": "HF", "bonded_neighbours_Å": {"H1": "F2 0.92"}, "bader_charges_e": {"H1": 0.72, "F2": -0.72}}, {"state": "the surface without its Zr atom and 4 F", "formula": "Zr₃₅O₄₈F₄₄", "other_starts_relaxed_by_dft_lie_higher_by_eV": [0.06, 0.09, 0.1, 0.12, 0.15, 1.17, 1.21, 1.3, 1.33, 1.37], "bonded_neighbours_Å": {"F123": "Zr105 1.89", "F126": "Zr111 1.89", "F121": "Zr102 1.89", "Zr105": "F123 1.89, F99 2.23, O92 2.12, O109 2.15, O89 2.19, O86 2.23, O79 2.25", "F124": "Zr106 1.90", "Zr112": "F127 1.88, F117 2.12, F100 2.24, F114 2.41, O85 2.06, O109 2.15, O89 2.16", "Zr106": "F124 1.90, F119 2.19, O88 2.11, O108 2.13, O85 2.16, O91 2.25, O80 2.30"}, "gap_eV": {"r²SCAN+rVV10": 4.55, "HSE06-D3(BJ)": 5.69}, "dipole_e_Å": 0.01, "positions_Å": "Zr105 8.45 9.46 14.56; Zr106 14.61 13.20 14.60; Zr112 11.37 10.92 15.24; F121 5.50 10.90 16.69; F123 8.24 9.57 16.44; F124 14.81 12.93 16.47; F126 4.81 7.33 17.01"}, {"state": "Zr(SCH₃)₄", "formula": "ZrC₄H₁₂S₄", "other_starts_relaxed_by_dft_lie_higher_by_eV": [0.0], "bonded_neighbours_Å": {"Zr1": "S7 2.41, S12 2.42, S17 2.42, S2 2.46"}, "bader_charges_e": {"Zr1": 2.07, "S2": -0.58, "S7": -0.5, "S12": -0.53, "S17": -0.53}, "homo_lumo_gap_eV": {"r²SCAN+rVV10": 3.33, "HSE06-D3(BJ)": 4.1}, "positions_Å": "Zr1 9.39 9.67 9.20; S2 7.11 9.06 8.51; C3 7.17 8.93 6.68; H4 6.17 9.16 6.31; H5 7.43 7.92 6.39; H6 7.88 9.63 6.25; S7 9.34 10.93 11.26; C8 8.17 9.66 11.84; H9 8.54 9.24 12.77; H10 8.05 8.81 11.14; H11 7.18 10.10 11.98; S12 10.73 7.70 9.59; C13 10.21 6.95 8.00; H14 11.10 6.55 7.52; H15 9.49 6.16 8.18; H16 9.77 7.68 7.32; S17 10.52 10.91 7.46; C18 9.17 12.15 7.48; H19 8.73 12.21 6.48; H20 9.58 13.12 7.76; H21 8.36 11.90 8.18"}, {"state": "ZrF₄", "formula": "ZrF₄", "bonded_neighbours_Å": {"Zr1": "F5 1.90, F3 1.90, F2 1.90, F4 1.90"}, "bader_charges_e": {"Zr1": 2.75, "F5": -0.69}}]}, "notes_on_the_results": {"doubts": ["In the surface with 3 SCH₃ on its Zr atom and 3 F fewer, 5 atoms that lay over 6 Å from the site have moved by over 0.9 Å, so its energy includes a wider rearrangement, and may depend on the cell.", "In the surface with 4 SCH₃ on its Zr atom and 4 F fewer, 4 atoms that lay over 6 Å from the site have moved by over 0.9 Å, so its energy includes a wider rearrangement, and may depend on the cell."]}, "run_times": ["r²SCAN+rVV10 relaxation in our DFT code, with the learned potential PET-MAD choosing the steps, 66 runs (127 to 148 atoms): 41 to 306 s each on 16 vCPUs (AMD EPYC, AMD EPYC 9755, Intel Xeon).", "r²SCAN+rVV10 single point in our DFT code, with a search for lower electronic states, 66 runs (127 to 148 atoms): 79 to 408 s each on 16 vCPUs (AMD EPYC, AMD EPYC 9755, Intel Xeon, Intel Xeon 6975P-C, Intel Xeon Platinum 8375C).", "search for low forms with the learned potential PET-MAD and D3(BJ), 18 runs (127 to 148 atoms): 996 to 5,855 s each on 16 vCPUs (AMD EPYC, Intel Xeon).", "search for low forms with the learned potential PET-MAD and D3(BJ), 2 runs (132 atoms): 2,909 to 4,368 s each on 32 vCPUs (AMD EPYC, Intel Xeon).", "rev-vdW-DF2 single point in our DFT code, with a search for lower electronic states, 5 runs (127 to 148 atoms): 92 to 159 s each on 16 vCPUs (AMD EPYC 9755, Intel Xeon, Intel Xeon 6975P-C).", "RPBE single point in our DFT code, with a search for lower electronic states, 5 runs (127 to 148 atoms): 79 to 89 s each on 16 vCPUs (AMD EPYC 9755, Intel Xeon).", "HSE06-D3(BJ) single point in our DFT code, with a search for lower electronic states, 5 runs (127 to 148 atoms): 18 to 29 s each on one H100.", "ωB97M-V single point in our DFT code, with a search for lower electronic states, 5 runs (127 to 148 atoms): 46 to 63 s each on one H100.", "search for a molecule's low forms with the learned potential OrbMol-v2, 4 runs (2 to 21 atoms): 11 to 80 s each on 8 vCPUs (AMD EPYC, Intel Xeon).", "r²SCAN+rVV10 relaxation of a molecule in our DFT code, with the learned potential OrbMol-v2 choosing the steps, 5 runs (2 to 21 atoms): 12 to 155 s each on 16 vCPUs (AMD EPYC, Intel Xeon).", "r²SCAN+rVV10 single point of a molecule in our DFT code, with a search for lower electronic states, 3 runs (2 to 6 atoms): 32 to 44 s each on 8 vCPUs (AMD EPYC).", "rev-vdW-DF2 single point of a molecule in our DFT code, with a search for lower electronic states, 3 runs (2 to 6 atoms): 18 to 25 s each on 8 vCPUs (AMD EPYC).", "RPBE single point of a molecule in our DFT code, with a search for lower electronic states, 3 runs (2 to 6 atoms): 9 to 13 s each on 8 vCPUs (AMD EPYC).", "HSE06-D3(BJ) single point of a molecule in our DFT code, with a search for lower electronic states, 2 runs (2 to 6 atoms): 19 to 25 s each on 8 vCPUs (AMD EPYC).", "ωB97M-V single point of a molecule in our DFT code, with a search for lower electronic states, 2 runs (2 to 6 atoms): 66 to 85 s each on 8 vCPUs (AMD EPYC).", "r²SCAN+rVV10 single point of a molecule in our DFT code, with a search for lower electronic states, 2 runs (21 atoms): 65 to 135 s each on 16 vCPUs (AMD EPYC, Intel Xeon).", "rev-vdW-DF2 single point of a molecule in our DFT code, with a search for lower electronic states (21 atoms): 51 s on 16 vCPUs (AMD EPYC).", "RPBE single point of a molecule in our DFT code, with a search for lower electronic states (21 atoms): 40 s on 16 vCPUs (Intel Xeon).", "HSE06-D3(BJ) single point of a molecule in our DFT code, with a search for lower electronic states (21 atoms): 10 s on one H100.", "ωB97M-V single point of a molecule in our DFT code, with a search for lower electronic states (21 atoms): 24 s on one H100.", "HSE06-D3(BJ) single point of a molecule in our DFT code, with a search for lower electronic states (5 atoms): 12 s on one H200.", "ωB97M-V single point of a molecule in our DFT code, with a search for lower electronic states (5 atoms): 14 s on one H200."]}